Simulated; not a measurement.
{"formula": "KPdPS4", "space_group": "I4/mcm", "property": "effective masses", "method": {"name": "r²SCAN+rVV10 without spin–orbit coupling or phonons, as the bare bands' conductivity masses, averaged over each edge's carriers at 300 K", "program": "The DFT code and BoltzTraP2 26.3.1", "known_error": "In our tests against HSE06 with spin–orbit coupling, r²SCAN's mean masses were 8% off for the electrons of 12 semiconductors and 13% off for the holes of nine, which were mostly too light."}, "notes": ["A carrier's mass is the harmonic mean over directions.", "The distance to the next band is the least at one k-point, among the states within 0.1 eV of the edge.", "Coordinates of k are in the reciprocal axes of the conventional cell.", "The remaining notes are on the crystal's structure and ground state.", "The gap in r²SCAN+rVV10 is typically 20 to 30% too narrow, by our tests."], "values": {"electron_mass_mₑ": 0.64, "electron_masses_by_direction_mₑ": {"in the ab plane": 0.91, "along c": 0.4}, "electron_density_of_states_mass_mₑ": 1.3, "effective_density_of_conduction_states_at_300_K_per_cm3": 3.9e+19, "conduction_bottom_at": "zone-boundary point k = (0.5, 0.5, 0)", "distance_to_the_next_conduction_band_eV": 0.51, "hole_mass_mₑ": 2.1, "hole_masses_by_direction_mₑ": {"in the ab plane": 3.3, "along c": 1.2}, "hole_density_of_states_mass_mₑ": 2.1, "effective_density_of_valence_states_at_300_K_per_cm3": 7.9e+19, "valence_top_at": "zone-boundary point k = (0, 0, 1)", "distance_to_the_next_valence_band_eV": 0.3}, "structure": {"cell": {"a": 7.76, "c": 12.323}, "sites": [["K", "4a", 0, 0, 0.25], ["Pd", "4d", 0, 0.5, 0], ["P", "4b", 0, 0.5, 0.25], ["S", "16l", 0.1418, 0.6418, 0.1412]], "relaxed_in": "r²SCAN+rVV10", "starting_structure": "a calculated one from the Open Quantum Materials Database"}, "ground_state": {"method": "r²SCAN+rVV10", "program": "dft", "energy_above_hull_meV_per_atom": 0, "magnetic_order": "none"}, "run_times": {"this_property": ["r²SCAN+rVV10 single point with band energies (14 atoms, 3×3×3 k-mesh, bands at 22 k-points): 29 s on 4 vCPUs (Intel Xeon).", "r²SCAN+rVV10 single point with band energies, 5 runs (14 atoms, 3×3×3 k-mesh): from 13 s (bands at 252 k-points) to 29 s (bands at 320 k-points) on 16 vCPUs (Intel Xeon), summing to 97 s.", "BoltzTraP2, band interpolation and Boltzmann transport (14 atoms, 5 bands, 463 irreducible k-points): 11 s on 4 vCPUs (AMD EPYC).", "Together these used 29 vCPU-minutes."]}}